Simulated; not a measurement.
{"formula": "K3PmY2S6", "space_group": "C2/m", "property": "band gap", "method": {"name": "HSE06, without phonons or spin–orbit coupling", "program": "our DFT code", "known_error": "In our tests on six semiconductors with 4f electrons in the core, HSE06's gap was narrower than the measured one, mostly an edge of absorption, by 0.35 eV on average and by up to 0.6."}, "notes": ["HSE06's band edges were sought on its k-mesh, at points where the ground state's bands lie at or near their edges, and where its own levels pointed to a narrower gap. So a place that symmetry doesn't fix is usually taken from those bands, and is only rough.", "Real 4f levels can lie within the gap, and absorb light below it.", "Coordinates of k are in the reciprocal axes of the conventional cell.", "The remaining notes are on the crystal's structure and ground state.", "Pm is calculated as trivalent, with its 4f electrons held in the core, so their moment and levels are left out. Its PAW file is pslibrary's, regenerated with an added f projector that was set by agreement with VASP."], "structure": {"cell": {"a": 7.038, "b": 12.192, "c": 7.643, "beta": 107.89}, "sites": [["K", "2a", 0, 0, 0], ["K", "4g", 0, 0.3344, 0], ["Pm", "2d", 0, 0.5, 0.5], ["Y", "4h", 0, 0.1668, 0.5], ["S", "4i", 0.2287, 0, 0.7059], ["S", "8j", 0.2387, 0.3301, 0.7062]], "relaxed_in": "r²SCAN+rVV10", "starting_structure": "a calculated one from the Alexandria database"}, "values": {"band_gap_eV": 3.23, "gap_type": "indirect", "valence_top_at": "Γ", "conduction_bottom_at": "zone-boundary point k = (0, 1, 0)", "least_direct_gap_eV": 3.61, "least_direct_gap_at": "near k = (0, 0.89, 0)"}, "ground_state": {"method": "r²SCAN+rVV10", "program": "our DFT code", "energy_above_hull_meV_per_atom": 2, "band_gap_eV": 2.62, "magnetic_order_without_4f_moments": "none"}, "run_times": {"this_property": ["Our DFT code, HSE06 single point with band energies (12 atoms, 36 k-points, bands at 4 k-points): 87 s on 16 vCPUs (Intel Xeon)."]}}